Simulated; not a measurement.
{"formula": "PdSeO3", "space_group": "C2/m", "property": "phonon spectrum", "method": {"name": "harmonic phonons by finite displacements in r²SCAN+rVV10", "program": "The DFT code for the forces and phonopy 4.13 for the interpolation, with our own scripts for the force constants and sums", "known_error": "In our tests of r²SCAN on insulators without moments, the highest optical frequency at Γ, without any longitudinal shift, was typically 1.3% from the measured one (91 crystals) and the entropy at 298 K 1.2% (62), with nine in ten within about 6 and 4%, but one soft polar mode was 30% too low."}, "notes": ["The force constants are from frozen waves at 6 distinct wavevectors, on a superlattice that is at least 9 Å across.", "The LO–TO splitting is from Born charges and ε∞ found by perturbation theory with r²SCAN.", "The optical frequencies at Γ are without the shift of the longitudinal modes.", "The sums over the modes are given whether or not the crystal survives to each temperature, and leave out anharmonicity and thermal expansion.", "An instability between the calculated wavevectors could be missed, as could a weak one to a uniform strain.", "The Debye temperature is that of a Debye spectrum with the same mean frequency, and can lie far from the usual one, which rests on the sound waves.", "The dispersion's lines are in the reciprocal axes of the conventional cell, and run from Γ up to the wave that doubles the primitive cell. A point with * is interpolated, which is least sure for the lowest branches, and can make a real mode imaginary. At ζ = 0 the longitudinal modes have their shift for that direction. On a superlattice under 10 Å across, a low mode with * can be off by half or more, as one was in our test of HfVGe. Here the interpolation may well make the lowest modes too soft.", "Wavevectors q are in the reciprocal axes of the conventional cell. After ≡ comes the shortest equivalent one."], "caution": "Some of these results are doubtful; see the notes after them.", "structure": {"cell": {"a": 6.582, "b": 7.082, "c": 7.017, "beta": 117.35}, "sites": [["Pd", "4e", 0.25, 0.25, 0], ["Se", "4i", 0.1691, 0, 0.3556], ["O", "4i", 0.1136, 0, 0.8655], ["O", "8j", 0.2244, 0.3083, 0.7096]], "relaxed_in": "r²SCAN+rVV10", "starting_structure": "a calculated one from the Materials Project"}, "values": {"has_imaginary_modes": false, "highest_frequency_cm-1": 832, "optical_frequencies_at_gamma_cm-1": [93, 102, 125, 153, 155, 191, 193, 199, 220, 272, 272, 277, 298, 299, 321, 405, 472, 501, 508, 601, 606, 611, 637, 732, 774, 803, 810], "highest_longitudinal_frequency_at_gamma_cm-1": 830, "frequencies_at_zone_boundary_cm-1": {"q = (1, 0, 0) ≡ (0, 1, 0)": [21, 56, 101, 102, 113, 114, 157, 172, 173, 190, 204, 210, 227, 228, 288, 297, 338, 340, 420, 454, 479, 520, 614, 618, 637, 648, 738, 799, 814, 819], "q = (1/2, 1/2, 0)": [38, 70, 80, 93, 101, 130, 146, 154, 162, 174, 215, 224, 259, 262, 280, 299, 314, 321, 429, 444, 506, 509, 585, 595, 640, 653, 763, 773, 813, 814], "q = (0, 0, 1/2)": [38, 41, 51, 103, 107, 110, 147, 161, 179, 185, 204, 224, 263, 278, 280, 289, 295, 333, 423, 457, 494, 536, 606, 611, 611, 637, 738, 770, 807, 817], "q = (1/2, 1/2, 1/2)": [42, 62, 73, 92, 109, 130, 148, 152, 163, 173, 219, 222, 263, 263, 281, 303, 305, 321, 433, 434, 508, 515, 582, 598, 640, 652, 757, 759, 809, 828], "q = (1, 0, 1/2)": [52, 56, 63, 112, 114, 126, 154, 172, 175, 186, 195, 199, 240, 241, 297, 309, 317, 337, 404, 464, 472, 527, 614, 617, 636, 648, 749, 787, 807, 828]}, "dispersion_cm-1": {"(ζ, 0, 0)": {"ζ = 0": [0, 0, 0, 93, 102, 125, 153, 160, 191, 193, 199, 227, 272, 273, 282, 299, 310, 327, 405, 472, 501, 508, 606, 611, 637, 662, 732, 774, 810, 810], "ζ = 1/2*": [31, 47, 55, 86, 110, 141, 144, 156, 180, 188, 198, 217, 247, 254, 286, 301, 324, 334, 414, 460, 495, 514, 602, 610, 638, 639, 741, 783, 810, 814], "ζ = 1": [21, 56, 101, 102, 113, 114, 157, 172, 173, 190, 204, 210, 227, 228, 288, 297, 338, 340, 420, 454, 479, 520, 614, 618, 637, 648, 738, 799, 814, 819]}, "(0, ζ, 0)": {"ζ = 0": [0, 0, 0, 93, 102, 125, 154, 155, 191, 193, 199, 220, 272, 273, 277, 298, 299, 321, 405, 473, 501, 508, 601, 606, 611, 651, 774, 788, 803, 810], "ζ = 1/2*": [41, 62, 86, 91, 108, 112, 146, 149, 180, 200, 208, 212, 248, 273, 276, 302, 310, 320, 424, 445, 497, 516, 593, 599, 649, 649, 760, 786, 811, 818], "ζ = 1": [21, 56, 101, 102, 113, 114, 157, 172, 173, 190, 204, 210, 227, 228, 288, 297, 338, 340, 420, 454, 479, 520, 614, 618, 637, 648, 738, 799, 814, 819]}, "(0, 0, ζ)": {"ζ = 0": [0, 0, 0, 93, 102, 125, 153, 157, 191, 193, 199, 220, 272, 273, 278, 299, 302, 323, 405, 472, 501, 530, 606, 610, 611, 637, 732, 774, 810, 813], "ζ = 1/4*": [27, 27, 36, 97, 105, 118, 151, 159, 181, 193, 201, 222, 268, 275, 279, 293, 299, 329, 413, 466, 497, 533, 606, 611, 611, 637, 735, 772, 808, 815], "ζ = 1/2": [38, 41, 51, 103, 107, 110, 147, 161, 179, 185, 204, 224, 263, 278, 280, 289, 295, 333, 423, 457, 494, 536, 606, 611, 611, 637, 738, 770, 807, 817]}}, "density_of_states": {"bin_width_cm-1": 50, "percent_of_modes": [4, 9, 9, 11, 8, 10, 8, 0, 5, 4, 4, 3, 8, 2, 2, 5, 7]}, "mean_frequency_cm-1": 361, "mean_frequency_by_element_cm-1": {"Pd": 189, "Se": 255, "O": 454}, "debye_temperature_of_the_mean_frequency_K": 693, "widest_gap_cm-1": 70, "branch_groups": [{"branches": 18, "range_cm-1": [0, 340], "kinetic_energy_percent": {"O": 41, "Pd": 31, "Se": 28}}, {"branches": 4, "range_cm-1": [404, 539], "kinetic_energy_percent": {"O": 87}}, {"branches": 4, "range_cm-1": [582, 662], "kinetic_energy_percent": {"O": 92}}, {"branches": 4, "range_cm-1": [732, 832], "kinetic_energy_percent": {"O": 87, "Se": 13}}], "zero_point_energy_meV_per_atom": 67.2, "vibrational_free_energy_meV_per_atom": {"50 K": 67, "100 K": 64, "200 K": 53, "298 K": 33, "600 K": -61, "1000 K": -241}, "vibrational_entropy_J_per_K_mol_atoms": {"50 K": 2.6, "100 K": 7.0, "200 K": 15.3, "298 K": 22.2, "600 K": 36.9, "1000 K": 49.0}, "isochoric_heat_capacity_J_per_K_mol_atoms": {"50 K": 4.1, "100 K": 9.0, "200 K": 15.2, "298 K": 18.8, "600 K": 22.9, "1000 K": 24.2}, "isochoric_specific_heat_at_298_K_J_per_g_K": 0.403, "mean_on_site_force_constant_N_per_m": {"Pd": 332, "Se": 496, "O": 248}, "rms_displacement_along_one_axis_at_298_K_Å": null, "rms_displacement_along_one_axis_at_0_K_Å": null, "rms_displacement_by_axis_at_298_K_Å": null}, "ground_state": {"method": "r²SCAN+rVV10", "program": "dft", "energy_above_hull_meV_per_atom": 7, "magnetic_order": "none"}, "notes_on_the_results": {"notes": ["No mode is imaginary at the wavevectors that were calculated. Between them the interpolation dips to 18i cm⁻¹ in a few modes, which is probably its own error. Calculated directly at q = (1/3, 0, −1/3), where it gave 16i, the lowest mode is 27 cm⁻¹.", "The zone's boundary is listed only where a wave doubles the cell. The softest mode there has 55% of its kinetic energy on Pd, 33% on O and 12% on Se. O moves furthest.", "The displacements are unsettled and may be far off, and the sums at 50 to 200 K are less sure than the rest, since they rest on the longest waves, which the interpolation makes too soft.", "The remaining notes are on the crystal's structure and ground state.", "In our tests on compounds of Rh, Ir, Pd, Pt or Au with oxygen or a halogen, so narrow a gap in r²SCAN+rVV10 was typically 45 to 65% narrower than HSE06's, which may itself be too wide."]}, "run_times": {"this_property": ["r²SCAN+rVV10 single point, 91 runs: from 12 s (10 atoms, 360 k-points) to 3.2 min (60 atoms, 60 k-points) on 16 vCPUs (AMD EPYC), summing to 63 min.", "r²SCAN DFPT permittivity and Born charges with their ground state (10 atoms, 288 k-points, further k-points of its own for the field's response): 62 s on 16 vCPUs (AMD EPYC).", "phonopy, phonon spectrum and thermal properties from given force constants (10 atoms): 3 s on 4 vCPUs (AMD EPYC).", "phonopy, phonon density of states from given force constants (10 atoms): 2 s on 4 vCPUs (AMD EPYC).", "phonopy, phonon dispersion from given force constants (10 atoms): 2 s on 4 vCPUs (AMD EPYC).", "Together these used 17 vCPU-hours."]}}